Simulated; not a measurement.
{"formula": "Rb2Pt(SeO3)2", "space_group": "C2/m", "property": "spin–orbit splittings at the band edges", "method": {"name": "r²SCAN with spin–orbit coupling", "program": "dft", "known_error": "In our tests on 11 semiconductors with no atom heavier than tellurium, r²SCAN's split-off energies were typically 5% under the measured ones (in Carrier and Wei, arXiv:cond-mat/0403409), while its gaps are usually too narrow, and its spin splittings have had only one test against measurement (Sakano et al., arXiv:1205.3005)."}, "notes": ["The bands, and so the gap, were made self-consistent with spin–orbit coupling, with no atom moved.", "The crystal has an inversion, which with time reversal keeps every level twofold, so no band's spins are split.", "Coordinates of k are in the reciprocal axes of the conventional cell.", "The remaining notes are on the crystal's structure and ground state.", "In our tests on compounds of Rh, Ir, Pd, Pt or Au with oxygen or a halogen, the gap in r²SCAN+rVV10 was typically 30 to 50% narrower than HSE06's, which may itself be too wide."], "caution": "The crystal's structure or ground state is in some doubt; see the notes after the results.", "structure": {"cell": {"a": 12.625, "b": 5.3, "c": 7.425, "beta": 126.05}, "sites": [["Rb", "4i", 0.1897, 0, 0.7651], ["Pt", "2a", 0, 0, 0], ["Se", "4i", 0.428, 0, 0.6576], ["O", "4i", 0.4096, 0, 0.2009], ["O", "8j", 0.113, 0.2465, 0.2477]], "relaxed_in": "r²SCAN+rVV10", "starting_structure": "a calculated one from the Alexandria database"}, "values": {"r²SCAN_gap_without_the_coupling_eV": 2.36, "r²SCAN_gap_with_the_coupling_eV": 2.26, "valence_top_at": "near k = (0.42, 0.5, −0.46)", "conduction_bottom_at": "near k = (0.99, 0.37, −0.49)", "valence_spin_splitting_meV": 0, "valence_spin_splitting_coefficient_α_eV_Å": 0, "conduction_spin_splitting_meV": 0, "conduction_spin_splitting_coefficient_α_eV_Å": 0}, "ground_state": {"method": "r²SCAN+rVV10", "program": "dft", "energy_above_hull_meV_per_atom": 101, "magnetic_order": "none"}, "notes_on_the_results": {"notes": ["Without the coupling, neither edge is a threefold level that lies clear of the other bands, so no split-off energy is given.", "The remaining notes are on the crystal's structure and ground state.", "The crystal's relaxation moved far from the starting structure."]}, "run_times": {"this_property": ["r²SCAN single point, 2 runs (11 atoms): 9 s (45 k-points) and 22 s (192 k-points) on 4 vCPUs (Intel Xeon).", "r²SCAN single point with band energies, 3 runs (11 atoms, 45 k-points): from 11 s (bands at 30 k-points) to 20 s (bands at 78 k-points) on 4 vCPUs (Intel Xeon), summing to 43 s.", "r²SCAN+SOC single point with band energies (11 atoms, 45 k-points, with a search for the band edges over many further k-points): 18 s on 16 vCPUs (Intel Xeon).", "Together these used 9.7 vCPU-minutes."]}}